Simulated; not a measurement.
{"material": "TiB₂ on BP(001)", "family": "semiconductors under one contact", "design": {"semiconductor": "BP", "face": "(001)", "contact": "TiB2"}, "name": "TiB₂ on BP(001)", "semiconductor": "BP", "semiconductor_face": "(001)", "contact": "TiB2", "contact_structure": "AlB₂ type", "contact_space_group": "P6/mmm", "spin": "none, so any magnetic order is left out", "terminating_element": null, "segregated_element": null, "method": "Periodic cells of alternating semiconductor and contact, each with two interfaces and its own orientation of the contact, which takes the strain. The learned potential PET-MAD chose each cell's endings and arrangement. Our DFT code then relaxed all but the semiconductor's middle in r²SCAN (PAW, 480 eV). A barrier joins r²SCAN's Fermi level to the bulk's HSE06 band edges through the electrostatic potential in that middle, with spin–orbit coupling in the valence edge. It and the interface energy are means of the cell's two interfaces. The interface energy is against the bulk semiconductor and the strained contact, whose strain energy is the learned potential's, at the chemical potentials given, which are in the middle of any range that is left free, and against the pure element for any added atoms. That with no reservoir has each cell at the potentials that favour it least, of those that the two crystals allow. A relaxation has settled once its forces are under 0.12 eV/Å and the next step promises under 0.03 eV, or once they are under 0.35 eV/Å and two steps have gained under 0.03 eV.", "check_against_measurements": {"summary": "The calculated electron barriers were compared with 84 published values, for cleanly laid metals and a few silicides on 16 semiconductors, and their difference between two semiconductors under one contact was 0.42 eV off (root mean square), or 0.38 eV without two partly finished cases. Diamond, SiC, GaN and ZnO were then set aside, as their barriers had been 0.6 to 1.2 eV off in separate checks of changing the contact, and on the other eleven it was 0.30 eV off, against 0.58 eV for predicting none, with barriers that were 0.16 eV too low on average, and nearly 0.4 eV on ZnS, ZnTe and CdTe. The difference between two contacts on one III–V crystal was worse than predicting none, and so was that between two nitrides or other such compounds on Si or Ge. On Ge, counting a later comparison, six of the seven contacts that were calculated under 0.35 eV measure 0.49 to 0.60. The ordered alloys, InAs, GaSb, AlSb, AlP, BP, BAs, BeTe, CdSe, the polar faces of CdS, compound contacts on any of these but Si and Ge, hole barriers, interface energies and the effect of changing the face are unchecked.", "properties": {"electron barrier": {"bar": "missed, with an error in a change of 0.42 eV, against a bar of 0.40 and 1.50 for predicting no change, once two partly finished cases are counted", "least_change_taken_as_resolved": "0.45 eV"}}, "failed": {"a barrier's change between two contacts on one III–V crystal": "an error in a change of 0.22 eV, against a bar of 0.40 and 0.17 for predicting no change", "a barrier's change between two nitrides or other such compounds on Si or Ge": "an error in a change of 0.36 eV, against a bar of 0.40 and 0.26 for predicting no change"}}, "notes": ["with one cell, the barrier is that of the arrangement found, and another search could give a different one", "every interface is clean and at 0 K; the search lets the outer 3 to 4 Å of each crystal mix, which for a reactive metal can take up most or all of the contact, as that may be only 11 Å thick", "the search is short and can miss the lowest arrangement, and the barriers have no image lowering or band bending", "the k-mesh is shifted to leave out the zone's centre, so states at a band's very edge aren't sampled; a negative barrier means that the Fermi level lies in the band, and its size is rough", "VASP supplied the band edges' small steps from the k-mesh to the true extrema, and the spin–orbit shift"], "electron_barrier_eV": 0.92, "hole_barrier_eV": 1.03, "hse06_band_gap_eV": 1.95, "interface_energy_J_per_m2": 2.03, "interface_energy_with_no_reservoir_J_per_m2": 2.41, "values_are": "means over the cells", "cells_without_a_result": 0, "barrier_standard_error_eV": 0.14, "barrier_standard_error_is": "from the 0.14 eV by which such a contact's cells usually scatter", "chemical_potentials_against_the_elements_eV": {"B": -0.48, "P": -0.48, "Ti": -2.39}, "cells": [{"contact_face": "(10-10)", "contact_strains_percent": [5.9, -0.5], "area_angstrom2": 41.1, "formula": "B76P32Ti20", "electron_barrier_eV": 0.92, "hole_barrier_eV": 1.03, "interface_energy_J_per_m2": 2.03, "k_mesh": [4, 4, 1], "largest_force_eV_per_angstrom": 0.025, "relaxation_settled": true, "thickest_mixed_layer_angstrom": 0.0, "contact_atoms": 60, "contact_atoms_over_3.6_angstrom_from_the_semiconductors": 32, "structure_from_the_learned_potential": {"lattice_angstrom": [[6.409, 0.0, 0.0], [0.0, 6.409, 0.0], [-1.604, 1.6, 32.139]], "species": ["B", "B", "B", "B", "B", "B", "B", "B", "Ti", "Ti", "Ti", "Ti", "B", "B", "B", "B", "B", "B", "B", "B", "P", "P", "P", "P", "B", "B", "B", "B", "P", "P", "P", "P", "B", "B", "B", "B", "P", "P", "P", "P", "B", "B", "B", "B", "P", "P", "P", "P", "B", "B", "B", "B", "P", "P", "P", "P", "B", "B", "B", "B", "P", "P", "P", "P", "B", "B", "B", "B", "P", "P", "P", "P", "B", "B", "B", "B", "P", "P", "P", "P", "B", "B", "B", "B", "B", "B", "B", "B", "Ti", "Ti", "Ti", "Ti", "B", "B", "B", "B", "B", "B", "B", "B", "Ti", "Ti", "Ti", "Ti", "B", "B", "B", "B", "B", "B", "B", "B", "Ti", "Ti", "Ti", "Ti", "B", "B", "B", "B", "B", "B", "B", "B", "Ti", "Ti", "Ti", "Ti"], "cartesian_positions_angstrom": [[3.207, 6.411, -12.579], [6.411, 6.411, -12.579], [3.207, 3.206, -12.579], [6.411, 3.206, -12.579], [4.809, 3.207, -11.712], [1.604, 3.207, -11.712], [4.809, 6.411, -11.711], [1.604, 6.411, -11.712], [3.208, 4.81, -10.823], [3.208, 1.605, -10.823], [6.413, 1.605, -10.823], [6.413, 4.81, -10.823], [4.81, 3.205, -9.992], [1.605, 3.205, -9.992], [4.81, 6.41, -9.992], [1.605, 6.41, -9.992], [3.208, 3.206, -9.081], [3.208, 6.41, -9.081], [0.004, 3.206, -9.081], [0.004, 6.41, -9.081], [3.207, 1.604, -7.931], [3.208, 4.808, -7.931], [0.002, 4.808, -7.931], [0.003, 1.604, -7.931], [4.81, 1.603, -6.807], [4.809, 4.807, -6.806], [1.605, 1.602, -6.806], [1.605, 4.808, -6.807], [1.603, -0.0, -5.669], [1.603, 3.205, -5.67], [4.808, 0.0, -5.67], [4.808, 3.204, -5.669], [3.205, 3.205, -4.533], [3.206, 0.0, -4.533], [6.411, 3.205, -4.532], [6.41, 0.0, -4.532], [3.205, 4.807, -3.399], [3.205, 1.602, -3.399], [6.409, 4.807, -3.399], [6.409, 1.602, -3.399], [4.807, 1.602, -2.266], [4.807, 4.807, -2.266], [1.602, 1.602, -2.266], [1.602, 4.807, -2.266], [4.807, 3.205, -1.133], [4.807, 0.0, -1.133], [1.602, 3.205, -1.133], [1.602, 0.0, -1.133], [0.0, 0.0, 0.0], [0.0, 3.205, 0.0], [3.205, 0.0, 0.0], [3.205, 3.205, 0.0], [0.0, 1.602, 1.133], [0.0, 4.807, 1.133], [3.205, 1.602, 1.133], [3.205, 4.807, 1.133], [1.602, 4.807, 2.266], [1.602, 1.602, 2.266], [4.807, 4.807, 2.266], [4.807, 1.602, 2.266], [1.602, 0.0, 3.399], [1.602, 3.205, 3.399], [4.807, 0.0, 3.399], [4.807, 3.205, 3.399], [3.204, 3.204, 4.533], [3.204, -0.0, 4.533], [0.0, 3.204, 4.533], [-0.0, -0.001, 4.533], [3.203, 4.806, 5.669], [3.203, 1.601, 5.669], [-0.001, 4.806, 5.669], [-0.002, 1.601, 5.669], [1.601, 1.602, 6.805], [1.601, 4.806, 6.806], [4.805, 1.602, 6.806], [4.805, 4.807, 6.806], [1.601, 3.204, 7.932], [4.806, -0.001, 7.932], [1.601, 6.408, 7.932], [4.806, 3.204, 7.932], [3.202, 3.204, 9.084], [6.406, 3.204, 9.084], [3.202, 6.408, 9.084], [6.407, 6.408, 9.084], [6.406, 1.603, 9.995], [6.406, 4.808, 9.995], [3.201, 4.808, 9.995], [3.201, 1.603, 9.995], [1.6, 3.205, 10.829], [4.804, 3.205, 10.829], [1.6, 0.0, 10.829], [4.804, 0.0, 10.829], [6.406, 1.602, 11.718], [6.406, 4.806, 11.718], [3.201, 1.602, 11.718], [3.201, 4.806, 11.718], [1.6, 4.807, 12.599], [4.804, 1.602, 12.599], [1.6, 1.602, 12.599], [4.804, 4.807, 12.599], [6.408, 0.0, 13.45], [6.408, 3.205, 13.45], [3.204, 0.0, 13.45], [3.204, 3.205, 13.45], [1.6, 1.602, 14.338], [1.6, 4.806, 14.338], [4.805, 1.602, 14.338], [4.805, 4.806, 14.338], [6.408, 1.602, 15.202], [6.408, 4.806, 15.202], [3.203, 1.602, 15.202], [3.203, 4.806, 15.202], [4.807, -0.0, 16.073], [4.807, 3.204, 16.073], [1.603, -0.0, 16.073], [1.603, 3.204, 16.073], [6.408, 1.602, 16.946], [6.408, 4.806, 16.946], [3.204, 1.602, 16.946], [3.204, 4.806, 16.946], [4.806, 1.602, 17.815], [4.806, 4.806, 17.815], [1.602, 1.602, 17.815], [1.602, 4.806, 17.815], [3.206, -0.0, 18.677], [3.206, 3.204, 18.677], [6.41, -0.0, 18.677], [6.41, 3.204, 18.677]]}, "structure_relaxed_in_r2scan": {"lattice_angstrom": [[6.409, 0.0, 0.0], [0.0, 6.409, 0.0], [-1.605, 1.601, 32.138]], "species": ["B", "B", "B", "B", "B", "B", "B", "B", "Ti", "Ti", "Ti", "Ti", "B", "B", "B", "B", "B", "B", "B", "B", "P", "P", "P", "P", "B", "B", "B", "B", "P", "P", "P", "P", "B", "B", "B", "B", "P", "P", "P", "P", "B", "B", "B", "B", "P", "P", "P", "P", "B", "B", "B", "B", "P", "P", "P", "P", "B", "B", "B", "B", "P", "P", "P", "P", "B", "B", "B", "B", "P", "P", "P", "P", "B", "B", "B", "B", "P", "P", "P", "P", "B", "B", "B", "B", "B", "B", "B", "B", "Ti", "Ti", "Ti", "Ti", "B", "B", "B", "B", "B", "B", "B", "B", "Ti", "Ti", "Ti", "Ti", "B", "B", "B", "B", "B", "B", "B", "B", "Ti", "Ti", "Ti", "Ti", "B", "B", "B", "B", "B", "B", "B", "B", "Ti", "Ti", "Ti", "Ti"], "cartesian_positions_angstrom": [[3.206, 6.41, -12.579], [6.41, 6.41, -12.579], [3.206, 3.206, -12.579], [6.41, 3.206, -12.579], [4.808, 3.206, -11.706], [1.604, 3.206, -11.706], [4.808, 6.41, -11.706], [1.604, 6.41, -11.706], [3.206, 4.808, -10.818], [3.206, 1.603, -10.818], [6.41, 1.603, -10.818], [6.41, 4.808, -10.818], [4.808, 3.206, -9.993], [1.603, 3.206, -9.993], [4.808, 6.41, -9.993], [1.603, 6.41, -9.993], [3.206, 3.205, -9.077], [3.206, 6.41, -9.077], [0.001, 3.205, -9.077], [0.001, 6.41, -9.077], [3.205, 1.603, -7.932], [3.205, 4.807, -7.932], [0.0, 4.807, -7.932], [0.001, 1.603, -7.932], [4.807, 1.602, -6.81], [4.807, 4.807, -6.809], [1.603, 1.602, -6.809], [1.603, 4.807, -6.81], [1.603, -0.0, -5.674], [1.603, 3.205, -5.674], [4.807, 0.0, -5.674], [4.807, 3.204, -5.674], [3.205, 3.204, -4.536], [3.205, 0.0, -4.536], [6.41, 3.205, -4.536], [6.41, -0.0, -4.536], [3.205, 4.807, -3.399], [3.205, 1.602, -3.399], [6.409, 4.807, -3.399], [6.409, 1.602, -3.399], [4.807, 1.602, -2.266], [4.807, 4.807, -2.266], [1.602, 1.602, -2.266], [1.602, 4.807, -2.266], [4.807, 3.205, -1.133], [4.807, 0.0, -1.133], [1.602, 3.205, -1.133], [1.602, 0.0, -1.133], [0.0, 0.0, 0.0], [0.0, 3.205, 0.0], [3.205, 0.0, 0.0], [3.205, 3.205, 0.0], [0.0, 1.602, 1.133], [0.0, 4.807, 1.133], [3.205, 1.602, 1.133], [3.205, 4.807, 1.133], [1.602, 4.807, 2.266], [1.602, 1.602, 2.266], [4.807, 4.807, 2.266], [4.807, 1.602, 2.266], [1.602, 0.0, 3.399], [1.602, 3.205, 3.399], [4.807, 0.0, 3.399], [4.807, 3.205, 3.399], [3.204, 3.205, 4.536], [3.204, 0.0, 4.536], [-0.0, 3.205, 4.536], [-0.0, 0.0, 4.536], [3.204, 4.807, 5.675], [3.204, 1.603, 5.675], [-0.001, 4.807, 5.675], [-0.001, 1.602, 5.675], [1.601, 1.602, 6.81], [1.601, 4.807, 6.811], [4.806, 1.603, 6.811], [4.806, 4.807, 6.811], [1.601, 3.205, 7.932], [4.806, 0.0, 7.932], [1.601, 6.41, 7.932], [4.806, 3.205, 7.932], [3.203, 3.204, 9.074], [6.408, 3.204, 9.074], [3.203, 6.409, 9.074], [6.408, 6.409, 9.074], [6.407, 1.602, 9.991], [6.407, 4.807, 9.991], [3.203, 4.807, 9.991], [3.203, 1.602, 9.991], [1.6, 3.204, 10.822], [4.805, 3.204, 10.822], [1.6, -0.0, 10.822], [4.805, -0.0, 10.822], [6.407, 1.602, 11.713], [6.407, 4.807, 11.713], [3.203, 1.602, 11.713], [3.203, 4.807, 11.713], [1.601, 4.807, 12.599], [4.805, 1.602, 12.599], [1.601, 1.602, 12.599], [4.805, 4.807, 12.599], [6.407, -0.0, 13.444], [6.407, 3.204, 13.444], [3.203, -0.0, 13.444], [3.203, 3.204, 13.444], [1.601, 1.602, 14.327], [1.601, 4.807, 14.327], [4.805, 1.602, 14.327], [4.805, 4.807, 14.327], [6.408, 1.602, 15.202], [6.408, 4.807, 15.202], [3.203, 1.602, 15.202], [3.203, 4.807, 15.202], [4.805, -0.0, 16.075], [4.805, 3.204, 16.075], [1.6, -0.0, 16.075], [1.6, 3.204, 16.075], [6.408, 1.602, 16.941], [6.408, 4.807, 16.941], [3.203, 1.602, 16.941], [3.203, 4.807, 16.941], [4.805, 1.602, 17.813], [4.805, 4.807, 17.813], [1.601, 1.602, 17.813], [1.601, 4.807, 17.813], [3.203, -0.0, 18.67], [3.203, 3.204, 18.67], [6.407, -0.0, 18.67], [6.407, 3.204, 18.67]]}}], "notes_on_the_results": {"notes": ["the search could add or remove atoms at the chemical potentials given, as if from a reservoir, and the interface energy includes what that gained; had the two crystals been their only source, with pure elements left over, the same cells would give 2.41 J/m², or less if those elements reacted in turn"]}, "run_times": ["structure search with the learned potential PET-MAD, 2 runs (128 to 164 atoms): 709 to 787 s each on 16 vCPUs (Intel Xeon).", "r²SCAN relaxation in our DFT code (128 atoms): 42 s on 16 vCPUs (AMD EPYC).", "r²SCAN single point in our DFT code (128 atoms): 116 s on 16 vCPUs (AMD EPYC)."]}